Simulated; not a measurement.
{"formula": "SmAu3Al7", "space_group": "R-3c", "property": "surface energy and work function", "of": {"face": "(0 1 -1 2)", "terminations": ["half a plane of Al, with Au at 0.51 Å beneath it as cut", "half a plane of Al, with Al at 1.25 Å and AuAl at 1.37 Å beneath it as cut"]}, "method": {"name": "r²SCAN on a slab", "program": "our DFT code", "known_error": "In our r²SCAN tests, work functions were 0.2 eV too low on average and up to 0.7 (37 faces of 16 crystals), and five elements' mean surface energies within 21% of measurement; compounds' are untested."}, "notes": ["The surface stress is rough: in our test on one face of a metal, it went from 0.8 to 1.9 N/m with the mesh and the thickness.", "The cut leaves half of one plane on each side, and a face that ends in a whole plane can have very different values.", "The cut breaks 13.2 Al–Al (2.80 to 2.89 Å), 13.2 Au–Al (2.58 to 2.66 Å), 8.8 Sm–Al (3.30 to 3.38 Å) and 2.9 Sm–Au (3.25 Å) bonds per nm², for the two new faces together.", "The slab's two sides differ, so its energy and stress are their means, and any pair of numbers is in the order of the terminations.", "The slab is bare and stoichiometric. A learned potential (PET-OMat) chose its cut and starting positions, from which r²SCAN relaxed it, with its middle held. A reconstruction may have been missed, and no other thickness was tried.", "The values leave out spin–orbit coupling.", "The remaining notes are on the crystal's structure and ground state.", "Sm is calculated as trivalent, with its 4f electrons held in the core, so their moment and levels are left out. Its PAW file is pslibrary's, regenerated with an added f projector that was set by agreement with VASP.", "The ground state's values with spin–orbit coupling are our DFT code's without it, plus the changes that VASP finds in r²SCAN, since our DFT code can't add it with our PAW files that hold 4f electrons in the core."], "caution": "Some of these results are doubtful; see the notes after them.", "values": {"mean_surface_energy_J_per_m2": 1.44, "work_function_eV": [4.26, 4.35], "mean_tensile_surface_stress_averaged_over_directions_N_per_m": 0.9, "outer_atoms_move_out_from_slab_middle_A": [{"Al": {"least": 0.0, "greatest": 0.48}}, {"Al": {"least": -0.38, "greatest": -0.24}}]}, "structure": {"cell": {"a": 8.086, "c": 21.027}, "sites": [["Sm", "6b", 0, 0, 0], ["Au", "18e", 0.3235, 0, 0.25], ["Al", "6a", 0, 0, 0.25], ["Al", "36f", 0.01, 0.2045, 0.1371]], "relaxed_in": "r²SCAN", "starting_structure": "a measured one from the Crystallography Open Database", "slab": {"atoms": 88, "thickness_A": 11.7, "surface_cell": {"a": 8.09, "b": 16.84, "gamma": 90.0}}}, "ground_state": {"method": "r²SCAN", "program": "our DFT code", "energy_above_hull_meV_per_atom": 5, "magnetic_order_without_4f_moments": "none"}, "notes_on_the_results": {"notes": ["Relaxing forms new Al–Al bonds of 2.57 Å in place of severed ones.", "It moves Al atoms by up to 2.4 Å, so the values are of a face that has rearranged, and may no longer end as it was cut.", "Another cut of this face gives 1.37 J/m², as the mean of its two sides."]}, "run_times": {"this_property": ["The learned potential PET-OMat, first guess at the structure, which DFT may not use (22 atoms): 10 s on 4 vCPUs (AMD EPYC).", "The learned potential PET-OMat, screening and relaxations of candidate slabs, 4 runs (at most 112 atoms): from 1.7 min (1 face) to 5.7 min (14 faces) on 16 vCPUs, summing to 11 min.", "Our DFT code, r²SCAN relaxation in a fixed cell, 6 runs (cell with vacuum): from 82 s (44 atoms, 25 k-points, 9 steps) to 18 min (88 atoms, 15 k-points, 11 steps) on 16 vCPUs, summing to 32 min.", "Our DFT code, r²SCAN single point, 11 runs: from 42 s (44 atoms, 49 k-points, cell with vacuum) to 6.8 min (88 atoms, 28 k-points, cell with vacuum) on 16 vCPUs, summing to 31 min.", "Together these used 20 vCPU-hours.", "These runs were for 6 cuts of its faces together."]}}